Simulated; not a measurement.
{"formula": "TlCrBrCl2", "space_group": "P4/mmm", "property": "band gap", "method": {"name": "HSE06, without phonons or spin–orbit coupling", "program": "dft", "known_error": "In our tests HSE06 and r²SCAN disagreed on which magnets are half-metals, as on Co₂MnSi and Co₂FeSi, and we have no test of one spin's gap against measurement."}, "notes": ["HSE06 exaggerates a metal's splitting of the spins, and can make a half-metal of one that really has no such gap, or no moments.", "The calculation keeps the crystal's symmetry, so it could miss a gap that needs orbitals or charges to order, or atoms to pair.", "The remaining notes are on the crystal's structure and ground state.", "r²SCAN+U+rVV10 can choose the wrong magnetic order, or give one to a crystal that really has none."], "caution": "The crystal's structure or ground state is in some doubt; see the notes after the results.", "structure": {"cell": {"a": 4.888, "c": 5.286}, "sites": [["Tl", "1a", 0, 0, 0], ["Cr", "1d", 0.5, 0.5, 0.5], ["Br", "1c", 0.5, 0.5, 0], ["Cl", "2e", 0, 0.5, 0.5]], "relaxed_in": "r²SCAN+U+rVV10 (U = 1 eV on Cr)", "starting_structure": "a calculated one from the Alexandria database"}, "values": {"band_gap_eV": 0.0, "gap_of_one_spin_eV": 4.55, "sizes_of_the_largest_moments_within_atomic_spheres_μB": {"Cr": 3.49}}, "ground_state": {"method": "r²SCAN+U+rVV10", "program": "dft", "energy_above_hull_meV_per_atom": 23, "band_gap_eV": 0.0, "band_gap_with_spin_orbit_eV": 0.0, "magnetic_order": "ferromagnetic"}, "notes_on_the_results": {"notes": ["It is a half-metal in HSE06: the minority spin has a gap of 4.55 eV, with the Fermi level about 2.8 eV above the gap's lower edge.", "In r²SCAN+U+rVV10 it is a half-metal too.", "The remaining notes are on the crystal's structure and ground state.", "The Cr ions lie on a symmetry axis and, by a rough count from the net moment, may have their d level partly filled, and no run started from a Jahn–Teller distortion that alternates from ion to ion. So r²SCAN+U+rVV10 could have missed a gap that needs such a distortion, or an order of the orbitals or charges.", "The crystal comes out as a metal with its U, which suits insulators: a U favours moments, and an order of charges or orbitals that would open a gap can be missed."]}, "run_times": {"this_property": ["HSE06 single point with band energies, 2 runs (5 atoms, 108 k-points, bands at 6 k-points, spin-polarised): 14 to 59 s each on 16 vCPUs.", "PBEsol+U single point, 6 runs (5 atoms, 3×3×3 k-mesh, spin-polarised): 5 to 11 s each on 4 vCPUs (Intel Xeon), summing to 50 s.", "PBEsol+U search for the lowest filling of the orbitals (5 atoms, 3×3×3 k-mesh, spin-polarised, light settings): 3 s on 4 vCPUs (Intel Xeon).", "Together these used 23 vCPU-minutes."]}}